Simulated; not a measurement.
{"formula": "YIrIn4Ga", "space_group": "P4/mmm", "property": "Bader charges", "method": {"name": "r²SCAN, with Bader's analysis of the density", "program": "our DFT code", "known_error": "In our tests on over 100 crystals, our DFT code's and VASP's mean charges of an element differed by 0.01 e in the median, and by about 0.3 e at most, in perchlorates, where our DFT code's match a calculation with all the electrons."}, "notes": ["A Bader charge is not an oxidation state: in a salt it's usually smaller, and in an alloy it also counts how the atoms share the space.", "Our own script averages the atoms' charges, and gives any maximum of the density on a bond between two like atoms of a non-metal or metalloid to those atoms.", "Electrons between the atoms, as in an electride, count as an atom's unless the density has a maximum there.", "The values leave out spin–orbit coupling."], "structure": {"cell": {"a": 4.579, "c": 7.37}, "sites": [["Y", "1a", 0, 0, 0], ["Ir", "1b", 0, 0, 0.5], ["In", "4i", 0, 0.5, 0.2966], ["Ga", "1c", 0.5, 0.5, 0]], "relaxed_in": "r²SCAN", "starting_structure": "a calculated one from the Open Quantum Materials Database"}, "values": {"mean_charges_e": {"Y": 1.5, "Ir": -1.38, "In": 0.13, "Ga": -0.65}, "mean_basin_volumes_Å3": {"Y": 16.5, "Ir": 24.3, "In": 22.4, "Ga": 23.9}}, "ground_state": {"method": "r²SCAN", "program": "our DFT code", "energy_above_hull_meV_per_atom": 58, "magnetic_order": "none"}, "run_times": {"this_property": ["Our DFT code, r²SCAN single point with Bader charges (7 atoms, 576 k-points): 16 s on 4 vCPUs (AMD EPYC)."]}}